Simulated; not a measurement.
{"formula": "Pu2H2IBr3", "space_group": "P3m1", "property": "electric field gradients and quadrupole couplings", "method": {"name": "r²SCAN+rVV10", "program": "dft", "known_error": "In our tests on 74 crystals, none a known magnet or with a U, 83 quadrupole couplings lay typically 10% from the measured ones, but small ones can be far off, and in four salts with nearly degenerate d orbitals Fe's Mössbauer splittings were mostly 1.6 to 3 times too large."}, "notes": ["The gradients are for atoms at rest. Vzz is the tensor's principal value of largest size. A coupling is the size of eQVzz/h, for the isotope's tabulated quadrupole moment Q (Stone, IAEA, INDC(NDS)-0833, 2021). A site's number counts its element's sites in the structure's order.", "Spin–orbit coupling is left out, which can move the gradients at and beside Pu and I. In our tests it moved some heavy elements' by next to nothing, and Bi's in Bi₂Se₃ by over half.", "Our tests had no ²H.", "The remaining notes are on the crystal's structure and ground state.", "A partly filled 5f shell has several states in r²SCAN, and a calculation can end in one that is up to 0.1 eV per atom above the lowest, with another gap and another ranking of the magnetic orders.", "r²SCAN puts the filled 5f levels of plutonium too high and the empty ones too low, so the real gap may be much wider than r²SCAN's, as it was by 1.5 to 2 eV in our tests of three dioxides. Spin–orbit coupling, which is left out, splits the 5f bands of plutonium, and may change the band gap markedly.", "r²SCAN+rVV10 can choose the wrong magnetic order, or give one to a crystal that really has none."], "caution": "Some of these results are doubtful; see the notes after them.", "values": {"sites": {"Pu1": {"Vzz_1e21_V_per_m2": null}, "Pu2": {"Vzz_1e21_V_per_m2": null}, "H1": {"Vzz_1e21_V_per_m2": -0.46, "asymmetry": 0.08, "isotope": "2H", "quadrupole_coupling_size_MHz": 0.032, "highest_NQR_line_MHz": 0.025}, "H2": {"Vzz_1e21_V_per_m2": -0.45, "asymmetry": 0.01, "isotope": "2H", "quadrupole_coupling_size_MHz": 0.031, "highest_NQR_line_MHz": 0.024}, "I": {"Vzz_1e21_V_per_m2": 10.1, "asymmetry": 0.28, "isotope": "127I", "quadrupole_coupling_size_MHz": 168, "highest_NQR_line_MHz": 49.8}, "Br1": {"Vzz_1e21_V_per_m2": 4.21, "asymmetry": 0.06, "Vzz_axis": "at 42° to its shortest bond (to Pu)", "isotope": "79Br", "quadrupole_coupling_size_MHz": 31.4, "highest_NQR_line_MHz": 15.7}, "Br2": {"Vzz_1e21_V_per_m2": 3.56, "asymmetry": 0.36, "isotope": "79Br", "quadrupole_coupling_size_MHz": 26.6, "highest_NQR_line_MHz": 13.6}, "Br3": {"Vzz_1e21_V_per_m2": 3.99, "asymmetry": 0.03, "isotope": "79Br", "quadrupole_coupling_size_MHz": 29.8, "highest_NQR_line_MHz": 14.9}}}, "structure": {"cell": {"a": 3.972, "c": 14.331}, "sites": [["Pu", "1a", 0, 0, 0], ["Pu", "1a", 0, 0, 0.4835], ["H", "1b", "1/3", "2/3", 0.485], ["H", "1c", "2/3", "1/3", 0.9971], ["I", "1b", "1/3", "2/3", 0.8472], ["Br", "1b", "1/3", "2/3", 0.1337], ["Br", "1c", "2/3", "1/3", 0.3493], ["Br", "1c", "2/3", "1/3", 0.618]], "relaxed_in": "r²SCAN+rVV10", "starting_structure": "a calculated one from the Open Quantum Materials Database"}, "ground_state": {"method": "r²SCAN+rVV10", "program": "dft", "energy_above_hull_meV_per_atom": 3, "magnetic_order": "antiferromagnetic", "kind_of_order_is_decided_in_this_method": false}, "notes_on_the_results": {"notes": ["In 10²¹ V/m², Vzz comes out as −17.1 (asymmetry 0.35) at Pu1 and −20.9 (asymmetry 0.17) at Pu2. That isn't given as a value, since the f shell may be partly filled, and this calculation can't be relied on for which of its orbitals are filled.", "By Löwdin's projections, Br1's p orbital along the axis of Vzz holds 1.73 electrons, and the two across it 1.75 each on average; Br2's p orbital along the axis of Vzz holds 1.73 electrons, and the two across it 1.75 each on average; Br3's p orbital along the axis of Vzz holds 1.74 electrons, and the two across it 1.75 each on average. These counts move charge from anions to cations, so they compare only between sites with like neighbours, and to about 0.03 electron. In our tests an imbalance of under 0.2 electron followed the gradient poorly.", "The gradients are those of the magnetic state, whose order, uneven filling of the orbitals or slight distortion can give a site a gradient or an asymmetry that the structure's symmetry forbids. Where it makes a site's atoms differ, the largest is given. Vzz runs from +3.32 to +3.56 at Br2, from +2.95 to +3.99 at Br3, from −20.9 to +15.1 at Pu2 and from −0.46 to −0.45 at H1. An NQR line leaves out the hyperfine field of that order, which would split it.", "The remaining notes are on the crystal's structure and ground state.", "The ground state's moments on plutonium are the spins alone, without the orbital moments that spin–orbit coupling brings. The real moments on plutonium, and their order, may be quite different, or they may vanish.", "The magnetic order is undecided, since the lowest states are too close to rank with confidence.", "The gap depends on the order: in r²SCAN+rVV10 and on the same k-points, another state, with a net moment of 5.0 μB per formula unit, has a gap that is 0.18 eV narrower.", "In its magnetic order, a distortion shifts atoms by up to 0.02 Å, which is averaged out in the structure that is given."]}, "run_times": {"this_property": ["r²SCAN+rVV10 single point with electric field gradients (16 atoms, 144 k-points, spin-polarised): 8.1 min on 16 vCPUs (Intel Xeon).", "r²SCAN+rVV10 single point (16 atoms, 144 k-points, spin-polarised): 5.7 min on 16 vCPUs (Intel Xeon).", "Together these used 3.7 vCPU-hours."]}}